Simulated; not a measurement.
{"formula": "YCu2In", "space_group": "Pmma", "property": "Bader charges", "method": {"name": "r²SCAN, with Bader's analysis of the density", "program": "our DFT code", "known_error": "In our tests on over 100 crystals, our DFT code's and VASP's mean charges of an element differed by 0.01 e in the median, and by about 0.3 e at most, in perchlorates, where our DFT code's match a calculation with all the electrons."}, "notes": ["Sites are numbered by element in the order of the structure's list, and are given only where an element's atoms differ by 0.05 e or more.", "A Bader charge is not an oxidation state: in a salt it's usually smaller, and in an alloy it also counts how the atoms share the space.", "Our own script averages the atoms' charges, and gives any maximum of the density on a bond between two like atoms of a non-metal or metalloid to those atoms.", "Electrons between the atoms, as in an electride, count as an atom's unless the density has a maximum there."], "values": {"mean_charges_e": {"Y": 1.6, "Cu": -0.45, "In": -0.69}, "charges_of_unlike_sites_e": {"Cu1": -0.38, "Cu2": -0.52}, "mean_basin_volumes_Å3": {"Y": 16.6, "Cu": 15.2, "In": 27.5}}, "structure": {"cell": {"a": 4.998, "b": 4.199, "c": 7.092}, "sites": [["Y", "2e", 0.25, 0, 0.2945], ["Cu", "2b", 0, 0.5, 0], ["Cu", "2e", 0.25, 0, 0.9024], ["In", "2f", 0.25, 0.5, 0.6525]], "relaxed_in": "r²SCAN", "starting_structure": "a calculated one from the Alexandria database"}, "ground_state": {"method": "r²SCAN", "program": "our DFT code", "energy_above_hull_meV_per_atom": 36, "magnetic_order": "none"}, "run_times": {"this_property": ["Our DFT code, r²SCAN single point with Bader charges (8 atoms, 560 k-points): 86 s on 4 vCPUs (Intel Xeon)."]}}